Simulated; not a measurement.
{"formula": "SrCrF4", "space_group": "I4/mcm", "property": "effective masses", "method": {"name": "r²SCAN+U without spin–orbit coupling or phonons, as the bare bands' conductivity masses, averaged over each edge's carriers at 300 K", "program": "The DFT code and BoltzTraP2 26.3.1"}, "notes": ["A carrier's mass is the harmonic mean over directions.", "The distance to the next band is the least at one k-point, among the states within 0.1 eV of the edge.", "A density-of-states mass is that of one band with both spins which would hold as many carriers.", "The moments are held in their order, which a real crystal may have lost at 300 K. Another order, even of nearly the same energy, can halve or double a heavy mass.", "These masses can depend strongly on the U, and with the same U two codes differed by a quarter in one of our tests. Real carriers in such a crystal may hop as small polarons, which are left out.", "Coordinates of k are in the reciprocal axes of the conventional cell.", "The remaining notes are on the crystal's structure and ground state.", "In our tests on five chlorides and bromides, the gap in r²SCAN with a U was up to 1.5 eV too narrow. We have tested no fluoride, whose gap may be several eV too narrow.", "r²SCAN+U can choose the wrong magnetic order, or give one to a crystal that really has none.", "With a U, an order of the d orbitals can distort a crystal far more than it really does."], "caution": "Some of these results are doubtful; see the notes after them.", "structure": {"cell": {"a": 5.688, "c": 10.878}, "sites": [["Sr", "4a", 0, 0, 0.25], ["Cr", "4d", 0, 0.5, 0.5], ["F", "16l", 0.176, 0.676, 0.126]], "relaxed_in": "r²SCAN+U (U = 1 eV on Cr)", "starting_structure": "a calculated one from the Materials Project"}, "values": {"electron_mass_mₑ": 1.9, "electron_masses_by_direction_mₑ": {"in the ab plane": 2.2, "along c": 1.6}, "electron_density_of_states_mass_mₑ": 1.2, "effective_density_of_conduction_states_at_300_K_per_cm3": 3.3e+19, "conduction_bottom_at": "Γ", "distance_to_the_next_conduction_band_of_its_spin_eV": 0.23, "distance_to_the_conduction_bottom_of_the_other_spin_eV": 0.05, "hole_mass_mₑ": 29, "hole_masses_by_direction_mₑ": {"in the ab plane": 25, "along c": 42}, "hole_density_of_states_mass_mₑ": 17, "effective_density_of_valence_states_at_300_K_per_cm3": 1.7e+21, "valence_top_at": "zone-boundary point k = (0.5, 0.5, 0)", "distance_to_the_next_valence_band_of_its_spin_eV": 0.0, "distance_to_the_valence_top_of_the_other_spin_eV": "over 3"}, "ground_state": {"method": "r²SCAN+U", "program": "dft", "energy_above_hull_meV_per_atom": 0, "magnetic_order": "ferromagnetic", "kind_of_order_is_decided_in_this_method": false}, "notes_on_the_results": {"notes": ["Holes, whose edge lies at the zone-boundary point k = (0.5, 0.5, 0): 24.8 mₑ in the ab plane and 42.4 along c, with a harmonic mean of 28.8. Their density-of-states mass, that of one band with both spins which would hold as many carriers as all their valleys do, is 16.6 mₑ. At the edge's own wavevector, the next band of its spin lies 0.07 eV lower. Among the states within 0.1 eV of the edge, that vertical distance falls to zero. The other spin's edge lies about 3.94 eV lower.", "The remaining notes are on the crystal's structure and ground state.", "The crystal's relaxation moved far from the starting structure.", "Learned potentials relaxed some other structures of this formula and put them higher, and DFT didn't calculate them, so one may still be lower.", "The lowest calculated mixture of competing phases rests on the fitted energy of Cr, with which that metal's compounds are usually off by 0.1 eV for each of its atoms, and seldom by over 0.3. Alloys and other metal-rich compounds of Cr are left out in r²SCAN+U, and one of them might lower the mixture.", "The magnetic order is undecided, since the lowest states are too close to rank with confidence.", "The gap depends on the order: in r²SCAN+U and on the same k-points, another state, with opposed spins and no net moment, has a gap that is 0.18 eV wider."], "on_the_method": {"known_error": "We have no test on magnets or on bands as narrow as its holes', whose masses depend strongly on the functional and the U, and whose real carriers often hop as small polarons."}}, "run_times": {"this_property": ["r²SCAN+U single point with band energies, 5 runs (12 atoms, 256 k-points, spin-polarised): from 12 s (bands at 38 k-points) to 29 s (bands at 320 k-points) on 16 vCPUs (AMD EPYC), summing to 1.7 min.", "BoltzTraP2, band interpolation and Boltzmann transport (12 atoms, 10 bands, 237 irreducible k-points): 7 s on 4 vCPUs (Intel Xeon).", "Together these used 27 vCPU-minutes."]}}